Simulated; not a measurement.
{"formula": "Er5Ni2Te2", "space_group": "Cmcm", "property": "Bader charges", "method": {"name": "r²SCAN, with Bader's analysis of the density", "program": "our DFT code", "known_error": "In our tests on ten compounds of lanthanides with 4f in the core, our DFT code's charge on the lanthanide was 0.03 to 0.08 e higher than VASP's, and no other element's differed by more."}, "notes": ["Sites are numbered by element in the order of the structure's list, and are given only where an element's atoms differ by 0.05 e or more.", "A Bader charge is not an oxidation state: in a salt it's usually smaller, and in an alloy it also counts how the atoms share the space.", "Our own script averages the atoms' charges, and gives any maximum of the density on a bond between two like atoms of a non-metal or metalloid to those atoms.", "Electrons between the atoms, as in an electride, count as an atom's unless the density has a maximum there.", "The values leave out spin–orbit coupling.", "The remaining notes are on the crystal's structure and ground state.", "A real form can lie above another if it is made at high pressure or temperature. DFT can also misrank two forms, as r²SCAN puts rutile above anatase, and hcp Co above bcc.", "Er is calculated as trivalent, with its 4f electrons held in the core, so their moment and levels are left out. Its PAW file is pslibrary's, regenerated with an added f projector that was set by agreement with VASP.", "The ground state's values with spin–orbit coupling are our DFT code's without it, plus the changes that VASP finds in r²SCAN, since our DFT code can't add it with our PAW files that hold 4f electrons in the core."], "caution": "The crystal's structure or ground state is in some doubt; see the notes after the results.", "structure": {"cell": {"a": 3.954, "b": 14.833, "c": 14.776}, "sites": [["Er", "4c", 0, 0.1078, 0.25], ["Er", "8f", 0, 0.2387, 0.631], ["Er", "8f", 0, 0.4617, 0.1266], ["Ni", "4c", 0, 0.3166, 0.25], ["Ni", "4c", 0, 0.9161, 0.25], ["Te", "8f", 0, 0.1175, 0.0399]], "relaxed_in": "r²SCAN", "starting_structure": "a calculated one from the Materials Project"}, "values": {"mean_charges_e": {"Er": 1.27, "Ni": -1.67, "Te": -1.51}, "charges_of_unlike_sites_e": {"Er1": 0.85, "Er2": 1.37, "Er3": 1.38, "Ni1": -1.7, "Ni2": -1.64}, "mean_basin_volumes_Å3": {"Er": 19.3, "Ni": 22.1, "Te": 38.0}}, "ground_state": {"method": "r²SCAN", "program": "our DFT code", "energy_above_hull_meV_per_atom": 7, "magnetic_order_without_4f_moments": "none"}, "notes_on_the_results": {"notes": ["The remaining notes are on the crystal's structure and ground state.", "The crystal lies 7 meV per atom above another structure of this formula, one built by analogy with a form of Y₅Ni₂Te₂, in space group Pnma."]}, "run_times": {"this_property": ["Our DFT code, r²SCAN single point with Bader charges (18 atoms, 240 k-points): 47 s on 16 vCPUs (AMD EPYC)."]}}